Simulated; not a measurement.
{"formula": "C16H40As2N2Se6", "space_group": "P-1", "property": "orbital make-up of the electronic states", "method": {"name": "r²SCAN+rVV10, with Löwdin's projections of the states", "program": "our DFT code", "known_error": "In our tests on 61 crystals, our DFT code and VASP agreed within 0.05 eV on a centre and 1 point on a share nine times in ten, but another choice of orbitals often changes a share by 10 to 60% of itself, and typically moves a centre by 0.1 eV, or by 0.3 for an early metal's d and 0.7 for a metal's p."}, "notes": ["Our DFT code projects the states on free atoms' orbitals, made orthogonal by Löwdin's method, and our own script averages over energy, so counts and shares are approximate.", "A shell's centre is the mean energy of the middle 80% of its filled states, over all its element's atoms, and its marks are the means around their 10% and 90% points. Its count includes its share of the bonds, so a formally empty shell has one too.", "Energies are from the valence-band top, and states are counted down to −12 eV, or −17 for As 4s. A shell may have gaps between its marks, so its centre is a mean and needn't be a level. Weight in a distant band can pull a mark far out, and the centre too.", "The shares of the highest filled and the lowest empty state are means over any states that are degenerate with them. Those within 0.3 eV can differ, since a flatter band nearby can outweigh that state.", "The rest of the states lies in shells that aren't named, such as most elements' outer s, or in no orbital, as between the atoms.", "These states are calculated without spin–orbit coupling, which would split Se 4p.", "The remaining notes are on the crystal's structure and ground state.", "In a crystal of molecules, the gap in r²SCAN+rVV10 was typically 35 to 45% narrower than by G₀W₀ in our tests."], "caution": "Some of these results are doubtful; see the notes after them.", "values": {"filled_shells": {"C 2p": {"electrons_per_atom": 3.0, "centre_eV": -5.95, "lower_mark_eV": -8.8, "upper_mark_eV": -4.2}, "H 1s": {"electrons_per_atom": 0.6, "centre_eV": -5.91, "lower_mark_eV": -9.7, "upper_mark_eV": -4.1}, "As 4s": {"electrons_per_atom": 1.8, "centre_eV": -10.17, "lower_mark_eV": -14.3, "upper_mark_eV": -3.3}, "As 4p": {"electrons_per_atom": 2.7, "centre_eV": -3.1, "lower_mark_eV": -6.9, "upper_mark_eV": -1.0}, "N 2p": {"electrons_per_atom": 2.5, "centre_eV": -7.11, "lower_mark_eV": -10.4, "upper_mark_eV": -4.3}, "Se 4p": {"electrons_per_atom": 4.3, "centre_eV": -1.85, "lower_mark_eV": -4.7, "upper_mark_eV": -0.2}}, "shares_within_0.3_eV_of_the_valence_band_top_percent": {"Se 4p": 88, "As 4p": 5, "C 2p": 2, "As 4s": 2, "H 1s": 1, "the rest": 2}, "shares_within_0.3_eV_of_the_conduction_band_bottom_percent": {"Se 4p": 62, "As 4p": 20, "H 1s": 3, "As 4s": 2, "C 2p": 2, "the rest": 12}, "shares_of_the_highest_filled_state_percent": {"Se 4p": 84, "As 4p": 6, "As 4s": 3, "C 2p": 3, "H 1s": 1, "the rest": 3}, "shares_of_the_lowest_empty_state_percent": {"As 4p": 45, "Se 4p": 35, "As 4s": 5, "H 1s": 2, "C 2p": 1, "the rest": 12}}, "structure": {"cell": {"a": 7.413, "b": 8.302, "c": 12.759, "alpha": 98.34, "beta": 96.82, "gamma": 114.87}, "sites": [["C", "2i", 0.0033, 0.2017, 0.3271], ["C", "2i", 0.1201, 0.3551, 0.4252], ["C", "2i", 0.263, 0.9703, 0.8996], ["C", "2i", 0.2685, 0.707, 0.7147], ["C", "2i", 0.2976, 0.0975, 0.5763], ["C", "2i", 0.3165, 0.0202, 0.7943], ["C", "2i", 0.3183, 0.9332, 0.6024], ["C", "2i", 0.4888, 0.7551, 0.7556], ["H", "2i", 0.028, 0.0823, 0.333], ["H", "2i", 0.0529, 0.2463, 0.2547], ["H", "2i", 0.0748, 0.3204, 0.5004], ["H", "2i", 0.1116, 0.4803, 0.415], ["H", "2i", 0.102, 0.9231, 0.9004], ["H", "2i", 0.1423, 0.0809, 0.5672], ["H", "2i", 0.1749, 0.6435, 0.7707], ["H", "2i", 0.2103, 0.6096, 0.6374], ["H", "2i", 0.2491, 0.8187, 0.5329], ["H", "2i", 0.2796, 0.3833, 0.433], ["H", "2i", 0.2657, 0.1203, 0.7756], ["H", "2i", 0.307, 0.8677, 0.9214], ["H", "2i", 0.3454, 0.0948, 0.9622], ["H", "2i", 0.3953, 0.2211, 0.6371], ["H", "2i", 0.3443, 0.1153, 0.4992], ["H", "2i", 0.411, 0.1778, 0.297], ["H", "2i", 0.4799, 0.0792, 0.7987], ["H", "2i", 0.452, 0.1591, 0.1632], ["H", "2i", 0.479, 0.9683, 0.6249], ["H", "2i", 0.4969, 0.6278, 0.76], ["As", "2i", 0.1037, 0.7428, 0.1283], ["N", "2i", 0.2247, 0.8644, 0.6959], ["Se", "2i", 0.0954, 0.7758, 0.3092], ["Se", "2i", 0.2312, 0.5158, 0.1278], ["Se", "2i", 0.2557, 0.4484, 0.9454]], "relaxed_in": "r²SCAN+rVV10", "starting_structure": "a measured one from the Crystallography Open Database"}, "ground_state": {"method": "r²SCAN+rVV10", "program": "our DFT code", "energy_above_hull_meV_per_atom": 67, "magnetic_order": "none"}, "notes_on_the_results": {"notes": ["What a shell has below the lowest energy that is counted, as in the 2s bands of N, O and F, is left out, so its count can be short. That limit may run through a band here, so the marks and centres of N 2p may depend on it."]}, "run_times": {"this_property": ["Our DFT code, r²SCAN+rVV10 single point with density of states (66 atoms, 48 k-points, 360-point k-mesh for the density of states): 3.0 min on 16 vCPUs (AMD EPYC)."]}}